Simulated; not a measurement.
{"property": "energy of a planar fault", "host": "Al", "host_structure": "fcc", "fault": "intrinsic stacking fault on (1 1 1)", "series": ["The intrinsic stacking fault on (1 1 1) in fcc crystals", "Planar faults in fcc Al"], "definition": "The energy is the excess over the perfect crystal, for each unit of the fault's area.", "method": "r²SCAN, with plane waves and PAW, in a periodic cell of 11 atoms with no vacuum, and one fault in its 25 Å. The stacking defines the structure, so none was searched for. The atoms and the cell relaxed along the normal, keeping the threefold symmetry. The plane waves faded out smoothly about a cutoff of 300 eV, with Gaussian smearing of 0.2 eV, and energies are taken to zero width. The k-mesh was 39×39×5, shifted off Γ. The DFT code's search for lower electronic states ran on each final structure, and included magnetic ones. PBEsol, RPBE and LDA repeated it as single points on r²SCAN's structures, at 300, 300 and 300 eV. The structures were scaled by 1.005 for PBEsol, 1.018 for RPBE and 0.997 for LDA, which brings the pure host to that functional's own volume. There is no spin–orbit coupling, and no vibration or temperature. Neighbours are listed out to 3.45 Å, or to 1.22 times the nearest one's distance if that is more.", "known_errors": "Against measured intrinsic faults in eight fcc metals, three of them from compilations, the median error was 7% (11 mJ/m²) in r²SCAN, 9% in PBEsol and 21% in RPBE. Other stackings weren't checked, nor any hcp metal but Co. Cells half as long again moved 14 faults' energies by 1.2 mJ/m² (0.5%) on average, and at most by 9 (2.5%). A metal's expansion is an estimate, corrected by its leftover stress and a guessed stiffness, and can differ by 0.05 Å from its relaxed structure's.", "fault_energy_mJ_per_m2": {"r2SCAN": 159, "PBEsol": 128, "RPBE": 121, "LDA": 135}, "agreement": "The methods agree on the sign. They span 38, or 28% of their mean size.", "at_the_fault_r2SCAN": {"energy_for_each_cell_of_the_plane_meV": 68.6, "area_of_that_cell_ang2": 6.91, "expansion_along_the_normal_ang": 0.05, "before_relaxing_mJ_per_m2": 163, "layers_by_cubic_or_hexagonal_stacking": "ccccchhcccc", "nearest_inequivalent_atoms": [{"element": "Al", "height_ang": -3.49, "stacking": "cubic", "neighbours_ang": "3 Al at 2.820, 6 Al at 2.825, 3 Al at 2.835"}, {"element": "Al", "height_ang": -1.17, "stacking": "hexagonal", "neighbours_ang": "6 Al at 2.825, 3 Al at 2.835, 3 Al at 2.849"}]}, "perfect_crystal_r2SCAN": {"space_group": "Fm-3m (225)", "unstrained_cell_to_which_the_indices_refer": {"a_ang": 3.995, "b_ang": 3.995, "c_ang": 3.995, "alpha": 90.0, "beta": 90.0, "gamma": 90.0}, "bulk_modulus_at_fixed_shape_and_sites_GPa": 92, "atoms": [{"element": "Al", "neighbours_ang": "12 Al at 2.825"}]}, "structure_r2SCAN": {"space_group": "P-3m1 (164)", "cell_ang": [[2.825, 0.0, 0.0], [1.412, 2.446, 0.0], [0.0, 0.0, 25.424]], "atoms_ang": ["Al 0.000 0.000 -0.024", "Al 2.825 1.631 2.285", "Al 1.412 0.815 4.592", "Al 0.000 0.000 6.900", "Al 2.825 1.631 9.201", "Al 1.412 0.815 11.520", "Al 2.825 1.631 13.856", "Al 1.412 0.815 16.175", "Al 0.000 0.000 18.476", "Al 2.825 1.631 20.784", "Al 1.412 0.815 23.092"]}, "run_times": ["r²SCAN relaxation of the perfect crystal, in the DFT code (1 atoms): 9 s on 8 vCPUs (AMD EPYC).", "r²SCAN relaxation of a fault, with single points of it and of the perfect crystal, in the DFT code (11 atoms): 111 s on 16 vCPUs (Intel Xeon 6975P-C).", "PBEsol search for the perfect crystal's volume, in the DFT code (1 atoms): 4 s on 8 vCPUs (AMD EPYC).", "PBEsol single points on r²SCAN's structures, in the DFT code (11 atoms): 52 s on 16 vCPUs (AMD EPYC 9755).", "RPBE search for the perfect crystal's volume, in the DFT code (1 atoms): 5 s on 8 vCPUs (AMD EPYC).", "RPBE single points on r²SCAN's structures, in the DFT code (11 atoms): 46 s on 16 vCPUs (Intel Xeon 6975P-C).", "LDA search for the perfect crystal's volume, in the DFT code (1 atoms): 4 s on 8 vCPUs (AMD EPYC).", "LDA single points on r²SCAN's structures, in the DFT code (11 atoms): 49 s on 16 vCPUs (AMD EPYC 9755)."]}